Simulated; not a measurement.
{"formula": "Ni3AuSi6", "space_group": "R-3m", "property": "shifts of the vibrations at Γ with pressure", "method": {"name": "harmonic modes at Γ, from force constants by perturbation theory in r²SCAN, in cells with 2% less and more volume, with the shape and atoms relaxed", "program": "The DFT code, with our own scripts for the modes and their slopes", "known_error": "In our only test on a metal, Sb, the slope was nearly twice the measured one, while in 14 insulators without moments, half of 62 measured slopes, all under 10 cm⁻¹ per GPa, were met within 0.4."}, "notes": ["A Grüneisen parameter is −d ln ν/d ln V, and a slope is that times the frequency over the bulk modulus, both at zero pressure and 0 K.", "Under 50 cm⁻¹ neither a Grüneisen parameter nor a slope counts as a value, since a small error in the forces can change them much.", "In our tests, two codes' Grüneisen parameters differed by up to 0.15 for lines above 170 cm⁻¹, and mostly by up to 0.4 for those from 90 to 150, and none under 90 was compared. For a line near 90 cm⁻¹ that pressure softens fast, they were −5.9 and −4.4.", "In our tests on 20 non-magnetic metals in r²SCAN, 1.5 times the k-points along each axis changed the highest line's Grüneisen parameter by 3% or less in 18, and by 10 and 14% in the other two.", "The k-points can move a metal's low modes far: in our tests a denser mesh raised one by half in one metal, and made a large imaginary one real in another.", "The values leave out spin–orbit coupling."], "caution": "Some of these results are doubtful; see the notes after them.", "structure": {"cell": {"a": 3.749, "c": 33.659}, "sites": [["Ni", "3a", 0, 0, 0], ["Ni", "6c", 0, 0, 0.4245], ["Au", "3b", 0, 0, 0.5], ["Si", "6c", 0, 0, 0.0697], ["Si", "6c", 0, 0, 0.2142], ["Si", "6c", 0, 0, 0.3574]], "relaxed_in": "r²SCAN", "starting_structure": "a calculated one from the Materials Project"}, "values": {"highest_mode_slope_cm-1_per_GPa": 3.8, "highest_mode_gruneisen_parameter": 1.52, "least_gruneisen_parameter_of_modes_from_50_cm-1": 1.52, "modes": [{"frequency_cm-1": 35, "symmetry": "Eu", "allowed_in": "infrared", "gruneisen_parameter": null, "slope_cm-1_per_GPa": null, "kinetic_energy_and_motion": "Au 63%, Ni 22%"}, {"frequency_cm-1": 71, "symmetry": "Eg", "allowed_in": "Raman", "gruneisen_parameter": 3.0, "slope_cm-1_per_GPa": 1.3, "kinetic_energy_and_motion": "Ni 60%, Si 40%"}, {"frequency_cm-1": 101, "symmetry": "Eu", "allowed_in": "infrared", "gruneisen_parameter": 1.9, "slope_cm-1_per_GPa": 1.1, "kinetic_energy_and_motion": "Ni 65%, Si 35%"}, {"frequency_cm-1": 170, "symmetry": "A2u", "allowed_in": "infrared", "gruneisen_parameter": 2.27, "slope_cm-1_per_GPa": 2.3, "kinetic_energy_and_motion": "Au 58%, Si 23%, Ni 19%"}, {"frequency_cm-1": 208, "symmetry": "A1g", "allowed_in": "Raman", "gruneisen_parameter": 2.03, "slope_cm-1_per_GPa": 2.6, "kinetic_energy_and_motion": "Si 55%, Ni 45%"}, {"frequency_cm-1": 232, "symmetry": "A2u", "allowed_in": "infrared", "gruneisen_parameter": 1.91, "slope_cm-1_per_GPa": 2.7, "kinetic_energy_and_motion": "Si 74%, Ni 25%"}, {"frequency_cm-1": 291, "symmetry": "Eg", "allowed_in": "Raman", "gruneisen_parameter": 2.07, "slope_cm-1_per_GPa": 3.6, "kinetic_energy_and_motion": "Si 92%; stretches Ni–Si"}, {"frequency_cm-1": 294, "symmetry": "A1g", "allowed_in": "Raman", "gruneisen_parameter": 1.72, "slope_cm-1_per_GPa": 3.1, "kinetic_energy_and_motion": "Si 67%, Ni 33%"}, {"frequency_cm-1": 295, "symmetry": "Eu", "allowed_in": "infrared", "gruneisen_parameter": 2.11, "slope_cm-1_per_GPa": 3.8, "kinetic_energy_and_motion": "Si 91%; stretches Ni–Si"}, {"frequency_cm-1": 311, "symmetry": "A2u", "allowed_in": "infrared", "gruneisen_parameter": 1.57, "slope_cm-1_per_GPa": 3.0, "kinetic_energy_and_motion": "Ni 82%, Si 15%"}, {"frequency_cm-1": 326, "symmetry": "Eg", "allowed_in": "Raman", "gruneisen_parameter": 1.8, "slope_cm-1_per_GPa": 3.5, "kinetic_energy_and_motion": "Si 89%; stretches Ni–Si"}, {"frequency_cm-1": 344, "symmetry": "A1g", "allowed_in": "Raman", "gruneisen_parameter": 1.69, "slope_cm-1_per_GPa": 3.5, "kinetic_energy_and_motion": "Si 100%"}, {"frequency_cm-1": 345, "symmetry": "Eu", "allowed_in": "infrared", "gruneisen_parameter": 1.83, "slope_cm-1_per_GPa": 3.8, "kinetic_energy_and_motion": "Si 56%, Ni 44%; stretches Ni–Si"}, {"frequency_cm-1": 359, "symmetry": "A2u", "allowed_in": "infrared", "gruneisen_parameter": 1.72, "slope_cm-1_per_GPa": 3.7, "kinetic_energy_and_motion": "Si 78%, Ni 22%; stretches Ni–Si"}, {"frequency_cm-1": 374, "symmetry": "Eg", "allowed_in": "Raman", "gruneisen_parameter": 1.75, "slope_cm-1_per_GPa": 4.0, "kinetic_energy_and_motion": "Si 79%, Ni 21%; stretches Ni–Si"}, {"frequency_cm-1": 378, "symmetry": "A2u", "allowed_in": "infrared", "gruneisen_parameter": 1.53, "slope_cm-1_per_GPa": 3.5, "kinetic_energy_and_motion": "Si 79%, Ni 20%; stretches Ni–Si"}, {"frequency_cm-1": 379, "symmetry": "Eu", "allowed_in": "infrared", "gruneisen_parameter": 1.78, "slope_cm-1_per_GPa": 4.1, "kinetic_energy_and_motion": "Si 72%, Ni 28%; stretches Ni–Si"}, {"frequency_cm-1": 418, "symmetry": "A1g", "allowed_in": "Raman", "gruneisen_parameter": 1.52, "slope_cm-1_per_GPa": 3.8, "kinetic_energy_and_motion": "Si 79%, Ni 21%; stretches Ni–Si"}], "bulk_modulus_GPa": 165, "percent_change_of_axes_for_1_percent_of_volume": {"a": 0.34, "c": 0.32}}, "ground_state": {"method": "r²SCAN", "program": "dft", "energy_above_hull_meV_per_atom": 0, "magnetic_order": "none"}, "notes_on_the_results": {"notes": ["If it's really a metal, free electrons largely hide the infrared lines.", "A separate calculation of its harmonic spectrum, by frozen waves, found no imaginary mode at its own wavevectors."]}, "run_times": {"this_property": ["r²SCAN relaxation in a fixed cell, 5 runs (10 atoms, 784 k-points): from 9 s (2 steps) to 15 s (4 steps) on 16 vCPUs (AMD EPYC), summing to 60 s.", "r²SCAN DFPT Γ-point phonons with their ground state, 3 runs (10 atoms, 784 k-points): 29 to 40 min each on 16 vCPUs (AMD EPYC), summing to 1.7 h.", "Together these used 27 vCPU-hours."]}}